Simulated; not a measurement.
{"formula": "La4As2O3S6", "space_group": "Iba2", "property": "piezoelectric response", "method": {"name": "r²SCAN, from the Berry phases and stresses of strained cells, the Born charges and the vibrations at Γ, at 0 K", "program": "dft", "known_error": "In our tests of r²SCAN on three crystals like wurtzite, d₃₃ was 2 to 20% from the measured one, and a soft crystal's coefficients, or those whose electrons' and atoms' parts largely cancel, can be much further off."}, "notes": ["The coefficients are the independent ones of one domain, in Voigt's notation, with x along a and y in the plane of a and b. e is for a held strain, and d for a free crystal. Both change sign in the inverted crystal.", "The remaining notes are on the crystal's structure and ground state.", "The gap in r²SCAN is typically 20 to 30% too narrow, by our tests."], "values": {"largest_longitudinal_e_C_per_m2": 0.13, "largest_longitudinal_d_pC_per_N": 2.4, "largest_shear_d_pC_per_N": 6.6, "size_of_hydrostatic_d_pC_per_N": 1.6, "largest_longitudinal_g_mV_m_per_N": 20.3, "largest_thickness_coupling_k2_percent": 0.2, "largest_shear_thickness_coupling_k2_percent": 0.8, "largest_clamped_film_e31f_C_per_m2": 0.17, "largest_harvesting_figure_GPa": 0.26, "e_C_per_m2": {"e15": 0.13, "e24": 0.03, "e31": 0.08, "e32": 0.12, "e33": -0.02}, "d_pC_per_N": {"d15": 6.6, "d24": 0.8, "d31": 0.0, "d32": 2.2, "d33": -0.6}, "elastic_constants_GPa": {"C11": 77.1, "C12": 42.5, "C13": 27.2, "C22": 59.2, "C23": 22.5, "C33": 104, "C44": 30.8, "C55": 20.5, "C66": 28.2}}, "structure": {"cell": {"a": 12.142, "b": 19.193, "c": 5.887}, "sites": [["La", "8c", 0.101, 0.0745, 0.0004], ["La", "8c", 0.1082, 0.2212, 0.5], ["As", "8c", 0.1259, 0.3939, 0.1117], ["O", "4a", 0, 0, 0.2569], ["O", "8c", 0.0004, 0.1559, 0.7553], ["S", "8c", 0.1325, 0.2784, 0.0021], ["S", "8c", 0.1605, 0.3757, 0.48], ["S", "8c", 0.202, 0.0758, 0.4996]], "relaxed_in": "r²SCAN", "starting_structure": "a calculated one from the Materials Project"}, "ground_state": {"method": "r²SCAN", "program": "dft", "energy_above_hull_meV_per_atom": 0, "magnetic_order": "none"}, "notes_on_the_results": {"notes": ["The longitudinal e is largest in size along (x, y, z) = (0.83, 0.00, 0.56), at +0.13 C/m². Of that, +0.10 comes from the electrons with the atoms held, and +0.03 from the atoms' shifts.", "A plate's most nearly longitudinal thickness vibration has a coupling k² of up to 0.2%, with the plate's normal along (x, y, z) = (0.84, 0.00, 0.54). Along it, the static permittivity with the cell held is 13.3, and the stiffness against stretching is 76 GPa. A shear thickness vibration's k² is up to 0.8%, with the normal along a. Its motion is along (x, y, z) = (0.00, 0.00, 1.00), with an e of 0.13 C/m² in size and a stiffness at zero field of 20.5 GPa. The static permittivity along that normal is 12.6.", "In a film that its substrate holds in the plane, the transverse coefficient e₃₁,f, which is the charge on its faces for a stretch in the plane, is up to 0.17 C/m² in size, with the film's normal along (x, y, z) = (0.89, 0.00, 0.45). With that normal, e₃₁,f is −0.17 C/m² for a stretch along (x, y, z) = (−0.45, 0.00, 0.89), against +0.01 for one across that. Of the −0.17, −0.24 comes from the electrons with the atoms held, and +0.07 from the atoms' shifts, to which the vibration at 316 cm⁻¹ (53% O, 33% S and 12% As, by kinetic energy) gives +0.10. The harvesting figure e₃₁,f²/ε is up to 0.26 GPa, with the normal along (x, y, z) = (0.90, 0.00, 0.44), where the film's relative permittivity is 13.1.", "In size, the largest longitudinal d is 2.4 pC/N, along (x, y, z) = (0.83, 0.00, 0.55). The largest voltage coefficient g of a plate with electrodes on its faces, which is d over the free crystal's permittivity, both along its normal, is 20.3 mV m/N, along (x, y, z) = (0.85, 0.00, 0.53). The largest shear coefficient of any cut is 6.6 pC/N in size, with the field along a, and the shear in a plane that contains the field. The hydrostatic coefficient, which is the polarisation that an equal pressure on all sides gives, is 1.6 pC/N in size. For a field along the polar axis, in whichever sense gives the larger result, the least of the three principal strain coefficients is −0.6 pC/N. That is no further from zero than its error of 0.8 pC/N, so its sign isn't settled."]}, "run_times": {"this_property": ["r²SCAN DFPT Γ-point phonons, permittivity and Born charges with their ground state (30 atoms, 24 k-points, further k-points of its own for the field's response): 3.3 min on 16 vCPUs (Intel Xeon).", "r²SCAN single point with Berry-phase polarisation, 7 runs (30 atoms, 5×5×5 k-mesh): 27 to 97 s each on 16 vCPUs, summing to 7.9 min.", "Together these used 3.0 vCPU-hours."]}}